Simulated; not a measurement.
{"formula": "C12H13NOS", "space_group": "P2_1", "property": "orbital make-up of the electronic states", "method": {"name": "r²SCAN+rVV10, with Löwdin's projections of the states", "program": "our DFT code", "known_error": "In our tests on 61 crystals, our DFT code and VASP agreed within 0.05 eV on a centre and 1 point on a share nine times in ten, but another choice of orbitals often changes a share by 10 to 60% of itself, and typically moves a centre by 0.1 eV, or by 0.3 for an early metal's d and 0.7 for a metal's p."}, "notes": ["Our DFT code projects the states on free atoms' orbitals, made orthogonal by Löwdin's method, and our own script averages over energy, so counts and shares are approximate.", "A shell's centre is the mean energy of the middle 80% of its filled states, over all its element's atoms, and its marks are the means around their 10% and 90% points. Its count includes its share of the bonds, so a formally empty shell has one too.", "Energies are from the valence-band top, and states are counted down to −12 eV. A shell may have gaps between its marks, so its centre is a mean and needn't be a level. Weight in a distant band can pull a mark far out, and the centre too.", "The shares of the highest filled and the lowest empty state are means over any states that are degenerate with them. Those within 0.3 eV can differ, since a flatter band nearby can outweigh that state.", "The rest of the states lies in shells that aren't named, such as most elements' outer s, or in no orbital, as between the atoms.", "The remaining notes are on the crystal's structure and ground state.", "In a crystal of molecules, the gap in r²SCAN+rVV10 was typically 35 to 45% narrower than by G₀W₀ in our tests."], "caution": "Some of these results are doubtful; see the notes after them.", "structure": {"cell": {"a": 8.204, "b": 6.132, "c": 10.716, "beta": 102.77}, "sites": [["C", "2a", 0.0385, 0, 0.257], ["C", "2a", 0.0494, 0.7993, 0.1979], ["C", "2a", 0.0743, 0.2547, 0.9115], ["C", "2a", 0.0871, 0.6498, 0.7899], ["C", "2a", 0.0976, 0.0335, 0.4927], ["C", "2a", 0.1841, 0.638, 0.2493], ["C", "2a", 0.2017, 0.4021, 0.9581], ["C", "2a", 0.2094, 0.6037, 0.8992], ["C", "2a", 0.2468, 0.0761, 0.5989], ["C", "2a", 0.3129, 0.117, 0.3922], ["C", "2a", 0.3422, 0.7666, 0.9539], ["C", "2a", 0.3767, 0.1683, 0.5317], ["H", "2a", 0.0703, 0.1004, 0.9603], ["H", "2a", 0.088, 0.8029, 0.7395], ["H", "2a", 0.155, 0.4803, 0.2034], ["H", "2a", 0.1985, 0.6154, 0.3523], ["H", "2a", 0.2133, 0.1831, 0.6706], ["H", "2a", 0.2882, -0.0815, 0.6431], ["H", "2a", 0.3043, 0.6921, 0.2321], ["H", "2a", 0.2953, 0.3599, 0.043], ["H", "2a", 0.3071, 0.8621, 1.0304], ["H", "2a", 0.385, 0.3458, 0.5423], ["H", "2a", 0.3633, 0.8814, 0.8812], ["H", "2a", 0.4603, 0.6858, -0.0046], ["H", "2a", 0.502, 0.103, 0.5664], ["O", "2a", 0.0433, 0.4856, 0.5018], ["N", "2a", 0.1511, 0.0497, 0.3759], ["S", "2a", 0.4186, 0.1413, 0.2793]], "relaxed_in": "r²SCAN+rVV10", "starting_structure": "a measured one from the Crystallography Open Database"}, "values": {"filled_shells": {"C 2p": {"electrons_per_atom": 2.8, "centre_eV": -4.88, "lower_mark_eV": -9.3, "upper_mark_eV": -1.4}, "H 1s": {"electrons_per_atom": 0.7, "centre_eV": -5.32, "lower_mark_eV": -10.5, "upper_mark_eV": -2.8}, "O 2p": {"electrons_per_atom": 4.6, "centre_eV": -3.78, "lower_mark_eV": -7.0, "upper_mark_eV": -1.3}, "N 2p": {"electrons_per_atom": 3.3, "centre_eV": -6.43, "lower_mark_eV": -10.7, "upper_mark_eV": -1.1}, "S 3p": {"electrons_per_atom": 4.3, "centre_eV": -1.32, "lower_mark_eV": -5.0, "upper_mark_eV": 0.0}}, "shares_within_0.3_eV_of_the_valence_band_top_percent": {"S 3p": 83, "C 2p": 10, "N 2p": 2, "O 2p": 2, "H 1s": 1, "the rest": 3}, "shares_within_0.3_eV_of_the_conduction_band_bottom_percent": {"C 2p": 54, "S 3p": 22, "O 2p": 9, "H 1s": 6, "N 2p": 4, "the rest": 5}, "shares_of_the_highest_filled_state_percent": {"S 3p": 77, "C 2p": 15, "O 2p": 2, "N 2p": 2, "H 1s": 1, "the rest": 3}, "shares_of_the_lowest_empty_state_percent": {"C 2p": 55, "S 3p": 22, "O 2p": 9, "H 1s": 7, "N 2p": 3, "the rest": 4}}, "ground_state": {"method": "r²SCAN+rVV10", "program": "our DFT code", "energy_above_hull_meV_per_atom": 144, "magnetic_order": "none"}, "notes_on_the_results": {"notes": ["What a shell has below the lowest energy that is counted, as in the 2s bands of N, O and F, is left out, so its count can be short. That limit may run through a band here, so the marks and centres of H 1s and N 2p may depend on it.", "The remaining notes are on the crystal's structure and ground state.", "Its volume ends 10% smaller and its cell's b ends 7% shorter than in the measured structure from which it began. The calculation leaves out thermal and zero-point expansion."]}, "run_times": {"this_property": ["Our DFT code, r²SCAN+rVV10 single point with density of states (56 atoms, 36 k-points, 378-point k-mesh for the density of states): 2.8 min on 16 vCPUs (Intel Xeon)."]}}